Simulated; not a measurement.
{"formula": "CoTi4(PO4)6", "space_group": "R-3", "property": "lattice thermal conductivity", "of": {"temperature_K": 600}, "method": {"name": "the phonons' Boltzmann equation with three-phonon, four-phonon and isotope scattering but none by spins, and wave-like tunnelling between branches, on forces from r²SCAN+U", "program": "The DFT code, phono3py 4.13 and FourPhonon 1.3, with our own scripts for the force constants", "known_error": "In our test of r²SCAN near 300 K on 7 crystals with such strongly damped phonons, it was typically a factor of 1.4 from the measured value, and mostly too low. None of those was a metal or a magnet, or held hydrogen."}, "notes": ["The crystal is taken as perfectly ordered, and any mixing of its elements on one kind of site, as in a solid solution, would usually lower the conductivity, and greatly if their masses differ widely.", "The conductivity is a mean over directions, for the perfect lattice as it is at 0 K, whether or not that survives to this temperature.", "The force constants were fitted to the forces in 48 randomly displaced supercells, with Born charges found by perturbation theory with PBEsol+U, on the crystal as relaxed in that, with a U of 3.32 eV on Co.", "The strongest bonds set the cubic forces' share, which says little of a loosely held atom.", "The carriers' medians are weighted by the heat that each mode carries, and that of the free path needn't be the product of the other two. These medians follow whichever modes still carry the heat, so more scattering can raise them.", "Branches are counted from the lowest at each wavevector.", "The phonons' mesh has 225 wavevectors, and a listed mode's share of the heat is that of all its equivalent wavevectors together. The modes nearest Γ also stand for the longer waves that the mesh misses, so their shares, and those of the lowest frequencies, depend on the mesh. The four-phonon rates are sampled at random, so the lifetime and share of a mode that is scattered mostly that way can be far off.", "Tunnelling between branches is in the conductivity, and is left out of the shares of the heat and of the medians.", "An element's sites are numbered in the order in which the structure lists them.", "The heat capacity and the diffusivity too are the vibrations' alone.", "Wavevectors q are in the reciprocal axes of the conventional cell.", "The remaining notes are on the crystal's structure and ground state.", "In our tests on oxides, the gap in r²SCAN with a U missed measured ones by 0.5 eV on average, and was about as often too wide as too narrow.", "r²SCAN+U can choose the wrong magnetic order, or give one to a crystal that really has none."], "caution": "Some of these results are doubtful; see the notes after them.", "structure": {"cell": {"a": 8.581, "c": 20.625}, "sites": [["Co", "3a", 0, 0, 0], ["Ti", "6c", 0, 0, 0.1459], ["Ti", "6c", 0, 0, 0.3683], ["P", "18f", 0.0076, 0.292, 0.7462], ["O", "18f", 0.0117, 0.1922, 0.8079], ["O", "18f", 0.0102, 0.1914, 0.6866], ["O", "18f", 0.0219, 0.1965, 0.4187], ["O", "18f", 0.0277, 0.8434, 0.9233]], "relaxed_in": "r²SCAN+U (U = 2.3 eV on Co and 1.4 eV on Ti)", "starting_structure": "a calculated one from the Materials Project"}, "values": {"conductivity_W_per_m_K": 1.8, "conductivity_by_axis_W_per_m_K": {"a": 1.9, "b": 1.9, "c": 1.5}, "isotopically_pure_conductivity_W_per_m_K": 1.8, "conductivity_in_100_nm_grains_W_per_m_K": 1.7, "conductivity_by_axis_within_one_100_nm_grain_W_per_m_K": {"a": 1.8, "b": 1.8, "c": 1.5}, "frequency_below_which_heat_is_carried_in_100_nm_grains_cm-1": {"50%": 75, "90%": 394}, "percent_of_heat_by_the_lowest_three_branches_in_100_nm_grains": 56, "lattice_thermal_diffusivity_mm2_per_s": 0.62, "isochoric_heat_capacity_MJ_per_m3_K": 2.84, "heat_carriers": {"median_free_path_nm": 4.1, "median_speed_km_per_s": 3.1, "median_lifetime_ps": 1.2, "percent_of_heat_capacity_that_carries_half_the_heat": 0.46}, "frequency_below_which_heat_is_carried_cm-1": {"50%": 69, "90%": 364}, "percent_of_heat_by_frequency_cm-1": {"0 to 50": 40, "50 to 100": 25, "100 to 150": 8, "150 to 200": 7, "200 to 250": 4, "250 to 300": 3, "300 to 350": 2, "350 to 400": 2, "400 to 450": 3, "450 to 500": 1, "over 500": 5}, "percent_of_heat_by_branch": {"1": 18, "2": 33, "3": 9, "4": 2, "5": 1, "6": 1, "7 to 105": 35}, "modes_that_carry_the_most_heat": [{"branch": 2, "at": "q = (1/5, 0, 0)", "equivalent_wavevectors": 6, "frequency_cm-1": 42, "speed_km_per_s": 4.6, "lifetime_ps": 7.2, "percent_of_heat": 10.6}, {"branch": 2, "at": "q = (1/5, 0, 1/3)", "equivalent_wavevectors": 6, "frequency_cm-1": 48, "speed_km_per_s": 4.3, "lifetime_ps": 5.9, "percent_of_heat": 6.0}, {"branch": 2, "at": "q = (0, 1/5, 1/3)", "equivalent_wavevectors": 6, "frequency_cm-1": 43, "speed_km_per_s": 3.9, "lifetime_ps": 6.9, "percent_of_heat": 5.8}, {"branch": 1, "at": "q = (0, 1/5, 1/3)", "equivalent_wavevectors": 6, "frequency_cm-1": 42, "speed_km_per_s": 3.8, "lifetime_ps": 5.8, "percent_of_heat": 4.7}, {"branch": 1, "at": "q = (1/5, 0, 1/3)", "equivalent_wavevectors": 6, "frequency_cm-1": 43, "speed_km_per_s": 3.8, "lifetime_ps": 4.9, "percent_of_heat": 4.0}, {"branch": 3, "at": "q = (1/5, 0, 0)", "equivalent_wavevectors": 6, "frequency_cm-1": 74, "speed_km_per_s": 7.1, "lifetime_ps": 0.83, "percent_of_heat": 2.9}, {"branch": 1, "at": "q = (1/5, 0, 0)", "equivalent_wavevectors": 6, "frequency_cm-1": 33, "speed_km_per_s": 3.2, "lifetime_ps": 4.2, "percent_of_heat": 2.9}, {"branch": 2, "at": "q = (0, 0, 1/3)", "equivalent_wavevectors": 2, "frequency_cm-1": 22, "speed_km_per_s": 4.0, "lifetime_ps": 9.8, "percent_of_heat": 1.9}], "heat_capacity_weighted_anharmonic_linewidth_percent_of_frequency": 6.4, "that_linewidth_without_four_phonon_scattering_percent": 4.3, "cubic_forces_at_classical_thermal_displacements_percent_of_harmonic": 19, "four_phonon_percent_of_heat_carrying_phonons_scattering": 30, "tunnelling_percent_of_conductivity": 57}, "ground_state": {"method": "r²SCAN+U", "program": "dft", "energy_above_hull_meV_per_atom": 0, "magnetic_order": "ferromagnetic", "kind_of_order_is_decided_in_this_method": false}, "notes_on_the_results": {"notes": ["Those differ slightly, which adds to the error of any difference between the runs, and can by itself fail a check.", "The forces are those of the ferromagnetic state that was calculated, at 0 K. Its spins or orbitals then have less symmetry than the crystal, so the fit averages the force constants over their domains, and misses the harmonic forces by 0.2%. Heat that the spins carry is left out, and so is their scattering of phonons. That scattering would lower the lattice's part, above all where the spins are disordered. In our test at 300 K, MnF₂, MnO and MnTe, and NiO and Fe₂O₃ with a U, came out at 0.7 to 1.4 times their measured conductivities, but Cr₂O₃ at 3.4 times.", "The conductivity would be 27% higher without four-phonon scattering, and unchanged in the relaxation-time approximation.", "Our own correction for the longest sound waves, which phono3py's mesh samples poorly, gives 7% of the conductivity.", "The grains' walls are taken to scatter every phonon. The conductivity in grains includes 1.0 W/(m K) of tunnelling, which was calculated again with the walls' scattering added to the modes' widths. The values by axis within one grain include tunnelling.", "Tunnelling isn't calculated again for the mean values without four-phonon scattering and with one isotope of each element, but is held at 1.0 W/(m K).", "By the fitted force constants, the lowest optical mode at Γ is 88 cm⁻¹, moving the atoms mostly perpendicular to c, with 100% of its kinetic energy on O (39% on O3 and 34% on O4); and the lowest mode of the waves that double the cell, at q = (1/2, 0, 1/2), is 55 cm⁻¹, with 63% of its kinetic energy on O (19% on O2 and 19% on O3), 21% on P and 16% on Ti (11% on Ti1). A mode can be low because its atoms are heavy, so these shares needn't show which atom is held most loosely.", "At 600 K its phonons are strongly damped. Heat then also shifts their frequencies, which is left out, and can change the value by a third or more.", "A separate calculation of its harmonic spectrum, by frozen waves, found no imaginary mode at its own wavevectors.", "The remaining notes are on the crystal's structure and ground state.", "The magnetic order is undecided, since the lowest states are too close to rank with confidence. The spins lie 8.5 Å or more apart and hardly couple, so they would be paramagnetic at all but the lowest temperatures."]}, "run_times": {"this_property": ["Drawing of randomly displaced supercells: 3 s on 4 vCPUs (AMD EPYC).", "r²SCAN+U single point, 40 runs (spin-polarised): from 49 s (105 atoms, 2 k-points) to 10 min (175 atoms, 2 k-points) on 16 vCPUs, summing to 3.4 h.", "r²SCAN+U single point, with its SCF unconverged, 9 runs (175 atoms, spin-polarised): from 17 min (2 k-points) to 54 min (4 k-points) on 16 vCPUs (Intel Xeon), summing to 4.8 h.", "r²SCAN+U single point, 9 runs (175 atoms, spin-polarised): from 30 min (2 k-points) to 79 min (4 k-points) on 32 vCPUs, summing to 8.6 h.", "r²SCAN+U single point, 3 runs (spin-polarised): from 26 min to 61 min (both of those: 140 atoms, 2 k-points) on 16 vCPUs (Intel Xeon), summing to 2.0 h.", "PBEsol+U single point, 2 runs (35 atoms, 3×3×3 k-mesh, spin-polarised): 10 to 35 s each on 16 vCPUs.", "PBEsol+U search for the lowest filling of the orbitals (35 atoms, 8 k-points, spin-polarised, light settings): 4.0 min on 4 vCPUs (Intel Xeon).", "PBEsol+U relaxation, 2 runs (35 atoms, spin-polarised): 63 s (3×3×3 k-mesh, 8 steps) and 78 s (108 k-points, 2 steps) on 16 vCPUs (Intel Xeon).", "PBEsol+U single point with band energies, 2 runs (35 atoms, 108 k-points, spin-polarised): 80 s (bands at 29 k-points) and 1.8 min (bands at 120 k-points) on 16 vCPUs (Intel Xeon).", "PBEsol+U DFPT permittivity and Born charges with their ground state (35 atoms, 60 k-points, further k-points of its own for the field's response, spin-polarised): 15 min on 16 vCPUs (Intel Xeon).", "phono3py and FourPhonon, phonon Boltzmann transport with three-phonon scattering and randomly sampled four-phonon processes, after a fit of force constants to given forces (35 atoms, 225 three-phonon q-points): 8.2 min on 16 vCPUs (Intel Xeon).", "Together these used 448 vCPU-hours."]}}